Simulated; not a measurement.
{"formula": "ScRh4Al3", "space_group": "P4/mmm", "property": "orbital make-up of the electronic states", "method": {"name": "r²SCAN, with Löwdin's projections of the states", "program": "our DFT code", "known_error": "In our tests on 61 crystals, our DFT code and VASP agreed within 0.05 eV on a centre and 1 point on a share nine times in ten, but another choice of orbitals often changes a share by 10 to 60% of itself, and typically moves a centre by 0.1 eV, or by 0.3 for an early metal's d and 0.7 for a metal's p."}, "notes": ["Our DFT code projects the states on free atoms' orbitals, made orthogonal by Löwdin's method, and our own script averages over energy, so counts and shares are approximate.", "A shell's centre is the mean energy of the middle 80% of its filled states, over all its element's atoms, and its marks are the means around their 10% and 90% points. Its count includes its share of the bonds, so a formally empty shell has one too.", "Energies are from the Fermi level, and states are counted down to −12 eV, or −17 for Sc 3d and Al 3p. A shell may have gaps between its marks, so its centre is a mean and needn't be a level. Weight in a distant band can pull a mark far out, and the centre too.", "Densities of states are of both spins, and are converged to about 5%, except beside narrow peaks and in dips. Those at the Fermi level are averaged over about 0.1 eV, so beside a steep edge they take in its tail.", "The rest of the states lies in shells that aren't named, such as most elements' outer s, or in no orbital, as between the atoms. Most metals' empty p shells aren't projected on, so their neighbours' counts and shares take in part of that weight.", "The d shell of Sc is wide enough to take in part of the neighbours' states, so its weight in the filled states and at the Fermi level can be too high."], "values": {"filled_shells": {"Sc 3d": {"electrons_per_atom": 1.8, "centre_eV": -3.36, "lower_mark_eV": -6.0, "upper_mark_eV": -1.1}, "Rh 4d": {"electrons_per_atom": 8.5, "centre_eV": -3.35, "lower_mark_eV": -5.4, "upper_mark_eV": -1.8}, "Al 3p": {"electrons_per_atom": 2.1, "centre_eV": -4.3, "lower_mark_eV": -7.4, "upper_mark_eV": -1.5}}, "states_at_the_fermi_level_per_eV_per_atom": 0.23, "mean_states_per_eV_per_atom_in_ranges_from_the_fermi_level": {"−1.5 to 0 eV": 0.22, "−0.3 to 0 eV": 0.18, "0 to 0.3 eV": 0.28, "0 to 1.5 eV": 0.46}, "shares_at_the_fermi_level_percent": {"Rh 4d": 57, "Al 3p": 24, "Sc 3d": 11, "the rest": 9}, "states_at_the_fermi_level_per_eV_per_atom_of_its_element": {"Sc 3d": 0.2, "Rh 4d": 0.26, "Al 3p": 0.15}}, "structure": {"cell": {"a": 4.274, "c": 6.122}, "sites": [["Sc", "1a", 0, 0, 0], ["Rh", "4i", 0, 0.5, 0.2607], ["Al", "1b", 0, 0, 0.5], ["Al", "1c", 0.5, 0.5, 0], ["Al", "1d", 0.5, 0.5, 0.5]], "relaxed_in": "r²SCAN", "starting_structure": "a calculated one from the Alexandria database"}, "ground_state": {"method": "r²SCAN", "program": "our DFT code", "energy_above_hull_meV_per_atom": 0, "magnetic_order": "none"}, "notes_on_the_results": {"notes": ["Within 1.5 eV of the Fermi level the density of states, per eV and atom and averaged over about 0.1 eV, is highest (0.68) at +0.60 eV. Within 1.5 eV of the Fermi level it is lowest (0.13) at −0.45 eV."]}, "run_times": {"this_property": ["Our DFT code, r²SCAN single point with density of states (8 atoms, 384 k-points, 2,475-point k-mesh for the density of states): 29 s on 4 vCPUs (AMD EPYC)."]}}